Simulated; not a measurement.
{"formula": "NiMn2O4", "space_group": "Fdd2", "property": "electric field gradients and quadrupole couplings", "method": {"name": "r²SCAN+U (U = 2.4 eV on Ni and 1.7 eV on Mn)", "program": "our DFT code", "known_error": "In our tests on 74 crystals, none a known magnet or with a U, 83 quadrupole couplings lay typically 10% from the measured ones, but small ones can be far off, and in four salts with nearly degenerate d orbitals Fe's Mössbauer splittings were mostly 1.6 to 3 times too large."}, "notes": ["The gradients are for atoms at rest. Vzz is the tensor's principal value of largest size. A coupling is the size of eQVzz/h, for the isotope's tabulated quadrupole moment Q (Stone, IAEA, INDC(NDS)-0833, 2021). A site's number counts its element's sites in the structure's order.", "The gradient at Ni is less sure than the known error says. In our repeats of gradients over 0.3 × 10²¹ V/m² that passed our other checks, our DFT code's and VASP's sizes differed by over a quarter at 17 of 48 sites of Ni and 12 of 44 of Ir, against 4% of all others.", "The gradients are those of the magnetic state, whose order, uneven filling of the orbitals or slight distortion can give a site a gradient or an asymmetry that the structure's symmetry forbids. Where it makes a site's atoms differ, the largest is given. An NQR line leaves out the hyperfine field of that order, which would split it.", "The remaining notes are on the crystal's structure and ground state.", "In our tests on oxides, the gap in r²SCAN with a U missed measured ones by 0.5 eV on average, and was about as often too wide as too narrow.", "r²SCAN+U can choose the wrong magnetic order, or give one to a crystal that really has none.", "With a U, an order of the d orbitals can distort a crystal far more than it really does."], "caution": "Some of these results are doubtful; see the notes after them.", "values": {"sites": {"Ni": {"Vzz_1e21_V_per_m2": 6.06, "asymmetry": 0.99, "isotope": "61Ni", "quadrupole_coupling_size_MHz": 23.7, "highest_NQR_line_MHz": 13.7}, "Mn": {"Vzz_1e21_V_per_m2": 1.2, "asymmetry": 0.95, "Vzz_axis": "at 49° to its shortest bond (to O)", "isotope": "55Mn", "quadrupole_coupling_size_MHz": 9.58, "highest_NQR_line_MHz": 2.55}, "O1": {"Vzz_1e21_V_per_m2": -3.01, "asymmetry": 0.4, "isotope": "17O", "quadrupole_coupling_size_MHz": 1.87, "highest_NQR_line_MHz": 0.544}, "O2": {"Vzz_1e21_V_per_m2": -3.72, "asymmetry": 0.61, "isotope": "17O", "quadrupole_coupling_size_MHz": 2.3, "highest_NQR_line_MHz": 0.65}}}, "structure": {"cell": {"a": 8.3, "b": 9.401, "c": 7.722}, "sites": [["Ni", "8a", 0, 0, 0], ["Mn", "16b", 0.1169, 0.127, 0.6083], ["O", "16b", 0.0999, 0.115, 0.3594], ["O", "16b", 0.1152, 0.3798, 0.1059]], "relaxed_in": "r²SCAN+U (U = 2.4 eV on Ni and 1.7 eV on Mn)", "starting_structure": "a calculated one from the Materials Project"}, "ground_state": {"method": "r²SCAN+U", "program": "our DFT code", "energy_above_hull_meV_per_atom": 68, "magnetic_order": "antiferromagnetic"}, "notes_on_the_results": {"notes": ["By Löwdin's projections, Mn's d orbitals hold 5.06 electrons, and dxy + dx²−y² − (dxz + dyz)/2 − dz² is +0.13, with z along the axis of Vzz. These counts move charge from anions to cations, so they compare only between sites with like neighbours, and to about 0.03 electron. A positive imbalance makes Vzz more positive, but uneven p orbitals, which aren't counted, often outweigh it.", "Where the asymmetry is near 1, Vzz's sign and axis say little.", "The remaining notes are on the crystal's structure and ground state.", "The crystal's relaxation began in space group I4_1/amd with 14 atoms in the primitive cell, and didn't keep that symmetry.", "The crystal lies 68 meV per atom above another structure of this formula, one built by analogy with a form of NiAl₂O₄, in space group P4_122.", "The electrons with a U may settle in several states, and this is the lowest that a search found in this cell."]}, "run_times": {"this_property": ["Our DFT code, r²SCAN+U single point with electric field gradients (14 atoms, 256 k-points, spin-polarised): 31 s on 16 vCPUs (AMD EPYC).", "Our DFT code, r²SCAN+U single point (14 atoms, 256 k-points, spin-polarised): 32 s on 16 vCPUs (AMD EPYC).", "Together these used 17 vCPU-minutes."]}}